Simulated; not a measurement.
{"formula": "Co5In6", "space_group": "Immm", "property": "relaxed structure and formation energy", "method": {"name": "r²SCAN", "program": "dft", "known_error": "On magnetic metals in our tests, it missed measured formation enthalpies by 0.08 eV per atom and volumes by 2% on average. Its competing phases and elements may have used any of our builds. Put on one zero, their energies agreed within 0.13 meV per atom in nine of ten, but about one magnetic run in fifty ended in another state."}, "notes": ["A learned potential took the relaxation's first steps, and DFT finished it. No distortion of lower symmetry was looked for, except any that an order of spins or orbitals brings, so the crystal may be unstable against one.", "The hull is built from a list of measured and predicted phases of these elements, in the same method. Most of those were relaxed by a learned potential and then loosely by DFT, which in a few left the potential's cell as it was.", "In our tests the cohesive energies of 22 transition metals missed by 0.4 eV per atom on average, and a compound carries its elements' errors in proportion.", "The states at the Fermi level are averaged over about 0.1 eV.", "A label such as Co1 counts that element's sites, in the structure's order.", "Our list of phases has no other structure of this formula, so none was compared.", "r²SCAN puts the magnetic metals Cr, Fe and Co too low in energy beside many of their compounds, so one that has been made can seem unstable, most of all where that element is among its competing phases. In our tests, the formation energies of CoSb, Co₂P, Zr₂Co, HfCo₂, FeGe, FeSi and Cr₃Si lay about 0.1 to 0.2 eV per atom above measured ones, but those of Pt's alloys with Cr or Fe (CrPt₃, FePt, FePt₃ and Fe₃Pt) lay about as far below.", "r²SCAN can give a metal moments that are too large, or that the real one lacks, and can choose the wrong order."], "caution": "Some of these results are doubtful; see the notes after them.", "structure": {"cell": {"a": 4.422, "b": 6.182, "c": 13.199}, "sites": [["Co", "2a", 0, 0, 0], ["Co", "4i", 0, 0, 0.3291], ["Co", "4j", 0.5, 0, 0.1643], ["In", "4h", 0, 0.2411, 0.5], ["In", "8l", 0, 0.2546, 0.163]], "relaxed_in": "r²SCAN", "before_relaxation": {"source": "a guess, made by putting other elements into a known structure and scaling its cell", "space_group": "Immm", "cell": {"a": 4.374, "b": 6.003, "c": 13.099}, "sites": [["Co", "2a", 0, 0, 0], ["Co", "4i", 0, 0, 0.3294], ["Co", "4j", 0.5, 0, 0.1626], ["In", "4h", 0, 0.2387, 0.5], ["In", "8l", 0, 0.2561, 0.1634]]}}, "values": {"formation_energy_eV_per_atom": 0.146, "energy_above_hull_meV_per_atom": 155, "cohesive_energy_eV_per_atom": 3.31, "band_gap_eV": 0.0, "states_at_fermi_level_per_eV_per_atom": 0.41, "unenhanced_sommerfeld_coefficient_mJ_per_K2_per_mol_of_atoms": 0.97, "density_g_per_cm3": 9.05, "volume_Å3_per_atom": 16.4, "magnetic_order": "antiferromagnetic", "kind_of_order_is_decided_in_this_method": true, "net_moment_μB_per_formula_unit": 0.0, "dimensions_of_bonding": 3, "is_polar": false, "nearest_neighbours_Å": {"Co–In": 2.67}, "neighbours": {"Co1": "8 In (4 at 2.67 and 4 at 2.73 Å) and 4 Co at 3.10 Å [distorted cuboctahedron]", "Co2": "8 In (4 at 2.68 and 4 at 2.70 Å) and 4 Co (2 at 3.09 and 2 at 3.10 Å) [distorted anticuboctahedron]", "Co3": "8 In (2 at 2.70, 4 at 2.71 and 2 at 2.74 Å) and 6 Co (2 at 3.09 and 4 at 3.10 Å)", "In1": "6 Co (4 at 2.70 and 2 at 2.73 Å) and 5 In (1 at 2.98 and 4 at 3.08 Å)", "In2": "7 Co at 2.67 to 2.74 Å and 6 In at 3.03 to 3.19 Å"}, "lowest_mixture_of_other_formulas": [{"formula": "CoIn3", "space_group": "P4_2/mnm", "share_of_atoms": 0.727, "formation_energy_eV_per_atom": -0.011, "structure_is_from": "the Materials Project"}, {"formula": "Co", "share_of_atoms": 0.273}], "energy_above_that_mixture_meV_per_atom": 155}, "notes_on_the_results": {"notes": ["The formation energy is relative to ferromagnetic fcc Co (lower in r²SCAN than its usual form) and tetragonal In.", "In its magnetic order, a distortion strains the crystal by up to 0.8% and shifts atoms by up to 0.03 Å, which is averaged out in the structure that is given."]}, "run_times": {"relaxation_and_ground_state": ["The learned potential PET-OMat, first guess at the structure, which DFT may not use (11 atoms): 13 s on 4 vCPUs (AMD EPYC).", "r²SCAN single point, 12 runs (11 atoms): from 15 s (243 k-points, light settings) to 91 s (243 k-points, spin-polarised, light settings) on 4 vCPUs (AMD EPYC), summing to 8.7 min.", "r²SCAN single point, 24 runs (spin-polarised): from 10 s (11 atoms, 300 k-points, light settings) to 51 s (22 atoms, 240 k-points, light settings) on 16 vCPUs (AMD EPYC), summing to 11 min.", "r²SCAN relaxation, with its SCF unconverged (11 atoms, 192 k-points, spin-polarised): 84 s on 16 vCPUs (AMD EPYC).", "r²SCAN relaxation (11 atoms, 192 k-points, spin-polarised, 5 steps): 5.9 min on 16 vCPUs (AMD EPYC).", "r²SCAN relaxation, 3 runs (spin-polarised): from 26 s (11 atoms, 480 k-points, 5 steps) to 41 s (22 atoms, 120 k-points, 6 steps) on 16 vCPUs (AMD EPYC), summing to 94 s.", "r²SCAN single point with band energies (22 atoms, 240 k-points, bands at 164 k-points, spin-polarised): 92 s on 16 vCPUs (AMD EPYC).", "Together these used 6.2 vCPU-hours."]}}